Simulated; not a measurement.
{"material": "amorphous SiO₂/largely crystalline HfO₂ with an oxide layer of 50% Li and 50% P", "family": "dipole layers between amorphous silica and largely crystalline hafnia", "design": {"dopant": "Li", "codopant": "P", "share": 50}, "added_cations_1e14_per_cm2": {"Li": 3.63, "P": 3.63}, "method": "Learned potentials made this structure. NEP89 quenched the two films, and PET-MAD relaxed them, and then, with every mass set to 25 u, melted the middle of the stack at 5000 K, held it at 3200 K for 4.5 ps, cooled it to 1400 K in 9 ps and then to 100 K, and relaxed it. r²SCAN at 500 eV (PAW, Γ point, dipole correction) then relaxed it for up to 12 steps, towards 0.12 eV/Å. Atoms tagged 0 stayed where the potentials put them, and those tagged 2 moved as one body. The undoped stacks' and crystalline oxides' values were calculated beforehand in the DFT code, with the same PAW files. A threshold shift is the vacuum step of a blank, which is the same stack with a layer of HfO₂, less this stack's. In trials with P alone, no chain of bonds joined the silica to the hafnia in 3 of 16 cells. The shift of such a cell is that of two separate faces with the oxide between them, and not of a bonded gate stack.", "check_against_measurements": "This method missed its check: for six elements, differences between mean shifts were 0.32 V off, where 0.25 was allowed and predicting no change gives 0.44. That supports a large change's direction, and not its size. The other quantities are unchecked. No measured shift was compared for Li. No measured shift was compared for P.", "limits": "There is no silicon channel, gate metal or fixed charge, and the layer was put at the interface by hand. The potentials have no explicit long-range electrostatics. PET-MAD's energies favour large dipoles more than r²SCAN's do, so it probably exaggerates differences between layers. The slab's free faces can set its gap. The melt's height is fixed by an assumed volume for each oxide, which the added thickness mostly repeats.", "note": "This is one small glass. Its step scatters from glass to glass by 0.6 to 1.2 V, depending on the layer, so only the mean of many is a prediction. A state's shares are as the DFT code divides it among the atoms, and another division would give other shares.", "zero_of_the_shifts": "The blank only adds HfO₂ to HfO₂, which should shift nothing, yet its vacuum step lies 0.26 ± 0.05 V from that of the stack with no layer, for an unknown cause. So the zero of these shifts is unsure by about that much, and those from the blank were mostly more negative than the measured ones.", "threshold_shift_of_all_cells_V": {"mean": -0.717, "standard_error": 0.1, "cells": 127, "mean_from_the_stack_with_no_layer": -0.445}, "r2SCAN": {"vacuum_step_hafnia_less_silica_eV": 0.135, "slab_gap_eV": 3.761, "highest_filled_state_shares": {"O": 0.95, "Si": 0.0, "Hf": 0.04, "Li": 0.0, "P": 0.0}, "lowest_empty_state_shares": {"O": 0.6, "Si": 0.39, "Hf": 0.0, "Li": 0.02, "P": 0.0}, "threshold_shift_V": -1.753, "largest_force_left_eV_per_angstrom": 0.112, "dopants": {"Li": {"effective_coordination_number": 2.68, "oxygen_bond_angstrom": 1.942, "share_of_its_oxygens_on_Si": 0.36, "share_of_its_oxygens_on_Hf": 0.64}, "P": {"effective_coordination_number": 3.95, "oxygen_bond_angstrom": 1.538, "share_of_its_oxygens_on_Si": 0.12, "share_of_its_oxygens_on_Hf": 0.81}}, "Si_O_Si_bridges": 45, "oxygens_on_one_Si": 6, "O_O_bonds": 0}, "structure_from_the_learned_potentials": {"cell_angstrom": [10.5, 10.5, 29.0], "elements": "O O O O O O Si Si O Si Si O Si Si O O O Si O O O O O Si O Si O O O O O O Si O O Si Si Si O Si O O O O Si O O O Si O O Si Si Si O Si O O O Si O Si O O O Si O O O Si O O O Hf O Hf O O Hf O O O O O Hf Hf O O O O O O Hf O Hf O O O O Hf O O O O O O Hf Hf Hf Hf O O Hf O O O Hf Hf O O O Hf O O O Hf Hf Hf O Hf O O O Hf Hf O O Hf O O O O O Hf O Li O O Li O P O O O Li P P O P Li O O O O", "tags": "01001011010111000000111110000110010111011001010100001110001000111111111121122112221212221211211211112221111212112222212221212222212112111211211111111111111111111111", "positions_angstrom": [[6.141, 8.973, 7.547], [8.83, 2.3, 13.202], [9.391, 1.949, 9.307], [10.166, 5.298, 6.501], [0.574, 7.494, 10.127], [6.963, 2.756, 8.659], [8.314, 3.183, 9.44], [1.048, 9.662, 13.315], [1.742, 6.793, 5.729], [4.724, 8.519, 10.495], [8.683, 5.002, 7.107], [9.27, 0.542, 11.382], [7.668, 3.24, 12.577], [5.262, 1.513, 13.598], [5.403, 3.307, 6.702], [3.148, 7.397, 7.906], [1.824, 9.548, 8.23], [3.17, 6.574, 6.501], [3.683, 3.306, 8.679], [4.172, 9.455, 9.296], [6.347, 8.511, 10.357], [10.119, 4.636, 14.97], [8.689, 7.608, 11.161], [3.158, 3.573, 10.206], [4.219, 6.982, 10.332], [0.199, 6.823, 6.251], [8.494, 9.266, 6.823], [4.538, 7.1, 5.773], [6.724, 8.22, 5.252], [3.043, 2.075, 10.858], [8.367, 6.577, 14.701], [7.877, 6.436, 6.886], [0.592, 8.653, 8.817], [1.81, 4.394, 10.393], [10.077, 9.801, 9.3], [9.058, 0.427, 9.782], [10.22, 7.358, 11.593], [5.426, 9.025, 13.248], [7.638, 0.006, 9.061], [7.1, 7.497, 11.374], [9.622, 8.213, 15.927], [3.407, 5.007, 6.753], [8.854, 4.558, 8.68], [10.166, 5.969, 12.541], [5.357, 8.448, 6.19], [2.271, 8.311, 19.492], [4.016, 9.436, 6.532], [0.914, 2.198, 12.414], [8.147, 7.855, 6.041], [7.968, 3.675, 6.422], [6.979, 1.038, 6.714], [7.304, 10.127, 7.535], [2.436, 1.488, 12.22], [5.154, 5.658, 10.198], [5.895, 0.094, 13.17], [4.506, 4.257, 7.668], [0.11, 7.644, 7.653], [5.345, 5.358, 8.582], [6.658, 7.999, 12.851], [3.329, 9.028, 7.98], [9.567, 7.525, 5.273], [6.842, 2.643, 7.05], [7.932, 3.385, 10.979], [10.363, 0.223, 13.71], [4.347, 8.946, 12.005], [9.977, 1.348, 12.633], [4.437, 4.386, 10.874], [2.015, 10.421, 12.229], [6.566, 6.005, 10.949], [9.237, 5.441, 13.892], [0.364, 8.43, 12.557], [3.652, 1.653, 13.325], [10.407, 3.753, 23.746], [0.403, 4.13, 16.791], [7.039, 8.07, 16.208], [10.405, 10.444, 22.221], [5.156, 9.325, 21.934], [1.638, 4.046, 18.57], [5.378, 6.869, 19.554], [5.155, 6.603, 21.735], [5.156, 4.074, 21.925], [6.904, 3.754, 23.744], [1.826, 0.972, 18.834], [8.655, 9.329, 21.928], [3.031, 9.645, 18.345], [6.906, 5.192, 22.215], [10.408, 6.56, 23.686], [10.403, 1.31, 23.698], [3.976, 0.108, 19.923], [1.655, 9.324, 21.929], [9.936, 7.614, 19.503], [5.015, 5.87, 17.805], [1.655, 7.851, 23.318], [7.258, 7.682, 19.417], [4.89, 7.518, 16.347], [8.656, 4.079, 21.932], [6.9, 10.467, 20.117], [0.516, 2.208, 16.72], [10.366, 5.261, 20.175], [8.63, 9.168, 19.704], [5.163, 1.353, 21.737], [8.656, 6.606, 21.732], [3.403, 9.0, 23.748], [1.119, 9.737, 17.248], [1.728, 9.308, 14.686], [6.194, 2.67, 12.935], [3.625, 4.376, 18.158], [1.656, 2.605, 23.323], [8.603, 6.024, 19.341], [5.155, 7.853, 23.321], [8.601, 1.76, 17.648], [3.768, 2.883, 19.588], [10.408, 5.19, 22.215], [3.406, 6.557, 23.69], [1.66, 6.601, 21.732], [10.404, 9.001, 23.745], [3.406, 10.438, 22.22], [1.159, 7.963, 16.171], [6.905, 6.56, 23.689], [6.906, 9.002, 23.747], [8.657, 1.358, 21.737], [1.722, 2.513, 19.904], [1.658, 4.072, 21.928], [4.963, 8.47, 18.281], [3.407, 3.751, 23.745], [3.407, 5.19, 22.215], [8.655, 7.856, 23.317], [5.157, 2.606, 23.319], [3.408, 1.309, 23.69], [5.533, 1.372, 19.685], [1.652, 1.351, 21.74], [6.791, 5.38, 20.074], [4.591, 2.969, 17.03], [6.906, 10.444, 22.222], [10.35, 0.618, 18.083], [10.022, 2.389, 19.519], [8.794, 9.8, 17.903], [8.656, 2.606, 23.324], [2.43, 4.504, 16.205], [10.23, 10.349, 20.071], [6.91, 1.311, 23.697], [7.328, 2.72, 19.552], [3.528, 0.659, 16.601], [1.31, 6.607, 19.494], [8.989, 4.169, 18.19], [1.764, 0.547, 15.834], [3.401, 5.677, 19.859], [7.973, 4.669, 13.234], [1.395, 4.45, 12.31], [0.912, 6.349, 17.522], [8.648, 2.757, 18.788], [4.188, 5.934, 15.215], [1.77, 6.521, 14.847], [5.476, 1.565, 15.232], [0.759, 5.468, 9.431], [8.386, 7.34, 16.083], [4.778, 1.516, 16.616], [2.69, 4.525, 13.66], [2.792, 5.367, 14.884], [6.996, 9.79, 17.325], [8.511, 6.373, 17.251], [4.877, 8.671, 14.69], [5.746, 0.871, 17.639], [3.073, 8.139, 16.788]]}, "structure_after_r2SCAN": {"cell_angstrom": [10.5, 10.5, 29.0], "elements": "O O O O O O Si Si O Si Si O Si Si O O O Si O O O O O Si O Si O O O O O O Si O O Si Si Si O Si O O O O Si O O O Si O O Si Si Si O Si O O O Si O Si O O O Si O O O Si O O O Hf O Hf O O Hf O O O O O Hf Hf O O O O O O Hf O Hf O O O O Hf O O O O O O Hf Hf Hf Hf O O Hf O O O Hf Hf O O O Hf O O O Hf Hf Hf O Hf O O O Hf Hf O O Hf O O O O O Hf O Li O O Li O P O O O Li P P O P Li O O O O", "tags": "01001011010111000000111110000110010111011001010100001110001000111111111121122112221212221211211211112221111212112222212221212222212112111211211111111111111111111111", "positions_angstrom": [[6.141, 8.973, 7.547], [8.83, 2.334, 13.185], [9.391, 1.949, 9.307], [10.166, 5.298, 6.501], [0.659, 7.537, 10.105], [6.963, 2.756, 8.659], [8.326, 3.188, 9.43], [1.121, 9.754, 13.216], [1.742, 6.793, 5.729], [4.76, 8.519, 10.472], [8.683, 5.002, 7.107], [9.29, 0.569, 11.381], [7.733, 3.346, 12.55], [5.331, 1.65, 13.413], [5.403, 3.307, 6.702], [3.148, 7.397, 7.906], [1.824, 9.548, 8.23], [3.17, 6.574, 6.501], [3.683, 3.306, 8.679], [4.172, 9.455, 9.296], [6.375, 8.5, 10.265], [10.366, 4.772, 14.818], [8.758, 7.638, 11.074], [3.21, 3.624, 10.207], [4.25, 6.984, 10.327], [0.199, 6.823, 6.251], [8.494, 9.266, 6.823], [4.538, 7.1, 5.773], [6.724, 8.22, 5.252], [3.048, 2.127, 10.807], [8.607, 6.754, 14.532], [7.877, 6.436, 6.886], [0.592, 8.653, 8.817], [1.902, 4.498, 10.407], [10.077, 9.801, 9.3], [9.062, 0.431, 9.79], [10.282, 7.425, 11.551], [5.568, 9.216, 13.12], [7.638, 0.006, 9.061], [7.169, 7.544, 11.308], [9.938, 8.419, 15.661], [3.407, 5.007, 6.753], [8.854, 4.558, 8.68], [10.299, 6.02, 12.422], [5.357, 8.448, 6.19], [2.592, 8.561, 19.284], [4.016, 9.436, 6.532], [0.932, 2.272, 12.395], [8.147, 7.855, 6.041], [7.968, 3.675, 6.422], [6.979, 1.038, 6.714], [7.304, 10.127, 7.535], [2.444, 1.557, 12.165], [5.203, 5.673, 10.202], [5.979, 0.284, 12.842], [4.506, 4.257, 7.668], [0.11, 7.644, 7.653], [5.345, 5.358, 8.582], [6.776, 8.152, 12.753], [3.329, 9.028, 7.98], [9.567, 7.525, 5.273], [6.842, 2.643, 7.05], [8.01, 3.459, 10.958], [10.432, 0.284, 13.679], [4.412, 8.984, 11.97], [10.001, 1.405, 12.621], [4.521, 4.38, 10.859], [2.005, 10.504, 12.055], [6.621, 6.044, 10.93], [9.408, 5.537, 13.801], [0.383, 8.518, 12.511], [3.693, 1.719, 13.243], [10.78, 4.02, 23.525], [0.763, 4.327, 16.618], [7.366, 8.346, 15.996], [10.778, 10.711, 22.0], [5.528, 9.592, 21.713], [2.012, 4.282, 18.362], [5.745, 7.102, 19.353], [5.528, 6.87, 21.513], [5.529, 4.341, 21.703], [7.276, 4.021, 23.523], [2.176, 1.198, 18.661], [9.028, 9.596, 21.707], [3.372, 9.891, 18.163], [7.278, 5.459, 21.994], [10.781, 6.827, 23.465], [10.776, 1.577, 23.477], [4.347, 0.357, 19.709], [2.027, 9.591, 21.708], [10.299, 7.862, 19.296], [5.379, 6.104, 17.583], [2.027, 8.118, 23.097], [7.611, 7.933, 19.22], [5.21, 7.758, 16.194], [9.029, 4.346, 21.711], [7.267, 10.734, 19.896], [0.938, 2.425, 16.504], [10.73, 5.496, 19.954], [8.978, 9.42, 19.486], [5.536, 1.62, 21.516], [9.028, 6.873, 21.511], [3.775, 9.267, 23.527], [1.46, 9.974, 17.035], [1.978, 9.472, 14.491], [6.211, 2.872, 12.801], [3.987, 4.611, 17.94], [2.028, 2.872, 23.102], [8.968, 6.278, 19.138], [5.528, 8.12, 23.1], [8.974, 2.021, 17.398], [4.138, 3.123, 19.362], [10.78, 5.457, 21.994], [3.779, 6.824, 23.469], [2.033, 6.868, 21.511], [10.776, 9.268, 23.524], [3.778, 10.705, 21.999], [1.474, 8.164, 16.029], [7.277, 6.827, 23.468], [7.278, 9.269, 23.526], [9.029, 1.625, 21.516], [2.09, 2.756, 19.699], [2.03, 4.339, 21.707], [5.299, 8.698, 18.101], [3.779, 4.018, 23.524], [3.779, 5.457, 21.994], [9.027, 8.123, 23.096], [5.53, 2.873, 23.098], [3.781, 1.576, 23.468], [5.894, 1.62, 19.474], [2.024, 1.618, 21.519], [7.156, 5.62, 19.848], [4.91, 3.191, 16.772], [7.278, 10.711, 22.001], [10.711, 0.851, 17.878], [10.389, 2.644, 19.28], [9.169, 10.031, 17.679], [9.029, 2.873, 23.102], [2.793, 4.775, 16.019], [10.582, 10.606, 19.846], [7.283, 1.578, 23.476], [7.702, 2.978, 19.3], [3.829, 0.872, 16.463], [1.664, 6.846, 19.302], [9.379, 4.419, 17.952], [2.106, 0.758, 15.641], [3.773, 5.917, 19.641], [8.12, 4.758, 13.2], [1.538, 4.661, 12.327], [1.234, 6.561, 17.332], [9.02, 3.008, 18.546], [4.496, 6.235, 14.958], [2.046, 6.735, 14.647], [5.703, 1.67, 15.007], [0.963, 5.645, 9.47], [8.69, 7.581, 15.88], [5.079, 1.722, 16.424], [2.995, 4.736, 13.487], [3.109, 5.618, 14.686], [7.43, 10.139, 16.984], [8.823, 6.639, 17.059], [5.134, 9.025, 14.621], [6.094, 1.111, 17.413], [3.389, 8.355, 16.613]]}, "run_times": ["melt and quench of 2 cells with the learned potential PET-MAD, 64 runs (164 atoms): 2,331 to 5,961 s each on 4 vCPUs (AMD EPYC, Intel Xeon).", "r²SCAN relaxation, 128 runs (164 atoms): 110 to 1,378 s each on 16 vCPUs (AMD EPYC, Intel Xeon).", "HSE06 single point, 4 runs (164 atoms): 411 to 694 s each on 16 vCPUs (AMD EPYC, Intel Xeon)."]}